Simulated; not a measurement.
{"material": "amorphous Si₈₉Zn₁₁ oxide", "family": "silicate glasses and oxynitrides", "design": {"base": "Si", "second": "Zn", "second_percent": 11, "third": null, "third_percent": 0, "fourth": null, "fourth_percent": 0, "nitrogen": 0}, "nominal_atomic_percent": {"O": 65.4, "Si": 30.8, "Zn": 3.81}, "method": "One cell of this glass, which learned potentials quenched from the melt and DFT then relaxed. One cell's values scatter about the glass's. Springs kept the hot anions from pairing. So fast a quench leaves more disorder than a real glass has, and the composition may really crystallise or unmix. VASP then calculated the cells in r²SCAN+rVV10 at one k-point, without spin. A cell counts as relaxed if no force is over 0.15 eV/Å. A learned potential proposes how the ions follow a strain or a field, and directions in which it slides are pinned. That can leave one cell's modulus a fifth too high. The moduli are Voigt's averages, an upper bound. Neighbours are counted within 1.32 times the cation's usual distance to its three nearest anions, and their means are over the cations. The mean bond length averages each kind of bond's median. The formation energy is from the elements' crystals and molecules, whose runs had their own cutoff and k-meshes, with no correction. The electrons' responses are plain r²SCAN's. The spectrum is of independent electrons on a finer mesh, with the empty bands raised by HSE06's shift. Tauc's line is fitted where α is 30,000 to 200,000 per cm, and no gap is given where it ends well below the cells' lowest transitions. The index is at 633 nm, from ε∞ in a finite field, with that spectrum's dispersion.", "check_against_measurements": {"summary": "Against measurements on dense films and bulk glasses of oxides and oxynitrides, this method's mean error, and its root-mean-square error in a change, were: density 1% low and 5% (45 cases); Young's modulus 18% low and 21% (29 cases); index 1% high and 3% (34 cases); dielectric constant κ 3% low and 37% (76 cases); Tauc gap 13% low and 23% (31 cases, and 1 with no value). Over amorphous materials of all sorts, they were 1% high and 2% for 50 bond lengths, and 1% high and 13% for 53 coordination numbers. No formation energy or thermal conductivity was compared.", "properties": {"density": {"bar": "met", "least_change_taken_as_resolved": "12%"}, "Young's modulus": {"bar": "missed, with an error in a change of 21% (23% among films), against a bar of 11% and 64% for predicting no change", "least_change_taken_as_resolved": "26%"}, "refractive index": {"bar": "missed, with an error in a change of 4.1% among films, against a bar of 3.5% and 19% for predicting no change", "least_change_taken_as_resolved": "7%"}, "dielectric constant κ": {"bar": "missed, with an error in a change of 37% (45% among films), against a bar of 15% and 90% for predicting no change", "least_change_taken_as_resolved": "57%"}, "Tauc gap": {"bar": "missed, with an error in a change of 23%, against a bar of 9% and 39% for predicting no change", "least_change_taken_as_resolved": "26%"}, "mean bond length": {"bar": "missed, with an error in a change of 2.7% among films, against a bar of 2% and 22% for predicting no change", "least_change_taken_as_resolved": "4%"}, "mean coordination number": {"bar": "missed, with an error in a change of 13% (15% among films), against a bar of 10% and 69% for predicting no change", "least_change_taken_as_resolved": "17%"}}}, "atoms_in_the_cell": {"O": 66, "Si": 31, "Zn": 4}, "density_g_per_cm3": 2.617, "youngs_modulus_gpa": 73.526, "mean_coordination": 3.943, "mean_bond_length_angstrom": 1.656, "formation_energy_ev_per_atom": -2.818, "static_dielectric_constant": 4.803, "refractive_index": 1.529, "tauc_gap_ev": 6.312, "bulk_modulus_gpa": 48.777, "shear_modulus_gpa": 29.439, "electronic_dielectric_constant": 2.31, "hse06_gap_between_levels_at_gamma_ev": 5.353, "failures": [], "structure_from_the_learned_potential": {"cubic_cell_side_angstrom": 11.191, "positions_angstrom": {"O": [[10.744, 9.947, 8.222], [10.044, 10.448, 3.922], [6.411, 8.826, 8.877], [3.145, 1.67, 4.776], [10.893, 7.494, 7.273], [1.238, 11.045, 4.786], [10.631, 2.309, 0.648], [0.22, 0.336, 10.238], [8.082, 1.7, 6.744], [6.12, 2.497, 10.96], [1.814, 0.35, 8.205], [8.844, 4.763, 8.937], [1.063, 6.872, 5.142], [8.156, 7.127, 1.193], [7.201, 6.556, 7.886], [6.687, 4.05, 7.512], [6.416, 4.983, 9.89], [7.896, 4.418, 0.753], [3.288, 10.725, 2.963], [4.696, 3.569, 5.775], [10.33, 1.358, 5.555], [11.022, 1.515, 3.139], [1.422, 2.76, 10.07], [10.447, 7.872, 3.529], [5.769, 9.581, 4.001], [1.857, 1.867, 1.485], [6.104, 11.188, 10.034], [6.309, 9.14, 1.163], [0.443, 3.946, 2.436], [5.297, 4.663, 0.988], [4.346, 7.417, 4.621], [2.028, 6.055, 7.312], [8.081, 8.98, 3.157], [6.337, 11.079, 7.489], [8.533, 5.407, 3.185], [1.177, 6.457, 2.489], [3.893, 1.27, 9.842], [10.035, 3.564, 6.948], [10.141, 2.464, 9.296], [6.201, 6.977, 2.852], [3.863, 7.885, 2.004], [4.06, 10.174, 8.484], [5.932, 8.473, 6.399], [3.614, 9.781, 5.398], [5.78, 1.27, 5.369], [1.39, 5.106, 0.195], [9.576, 7.91, 9.527], [8.568, 3.375, 4.805], [2.072, 8.599, 7.128], [3.624, 7.459, 8.887], [4.007, 1.51, 7.269], [7.713, 10.692, 5.316], [7.267, 0.357, 2.857], [1.798, 9.403, 9.585], [1.722, 8.817, 3.646], [6.502, 3.828, 3.183], [4.831, 0.475, 1.028], [10.058, 9.461, 1.406], [4.462, 2.684, 2.53], [0.262, 4.746, 8.972], [8.532, 8.702, 7.254], [6.678, 5.283, 5.284], [4.656, 5.658, 7.27], [2.968, 4.847, 9.312], [4.168, 5.35, 3.155], [10.217, 5.711, 1.107]], "Si": [[7.001, 0.633, 6.23], [7.035, 8.042, 1.99], [2.481, 10.136, 4.218], [0.768, 10.592, 9.06], [9.276, 2.507, 5.984], [7.325, 5.1, 8.57], [7.208, 10.32, 3.829], [4.328, 1.987, 5.724], [6.452, 4.09, 0.037], [3.368, 5.96, 8.196], [4.544, 6.942, 3.058], [0.447, 2.384, 1.942], [10.14, 3.894, 8.527], [7.592, 4.499, 4.16], [8.683, 5.578, 1.577], [1.532, 4.377, 9.945], [11.003, 0.497, 4.364], [5.817, 10.295, 8.763], [9.93, 8.512, 8.104], [0.834, 7.495, 3.675], [5.036, 4.162, 2.511], [0.541, 5.294, 1.568], [2.881, 8.837, 8.514], [0.031, 1.943, 10.393], [5.652, 4.67, 6.418], [3.362, 0.689, 8.446], [7.047, 8.11, 7.544], [5.216, 1.121, 10.823], [9.787, 9.214, 2.938], [1.182, 7.267, 6.684], [4.912, 8.814, 5.166]], "Zn": [[5.808, 1.376, 2.518], [4.48, 9.713, 1.724], [9.557, 8.395, 0.044], [2.982, 1.472, 2.886]]}}, "structure_relaxed_by_dft": {"cubic_cell_side_angstrom": 11.156, "positions_angstrom": {"O": [[10.71, 9.903, 8.195], [10.008, 10.417, 3.896], [6.379, 8.789, 8.86], [3.122, 1.675, 4.754], [10.859, 7.459, 7.217], [1.22, 11.014, 4.811], [10.561, 2.311, 0.645], [0.213, 0.317, 10.23], [8.044, 1.705, 6.736], [6.079, 2.503, 10.934], [1.792, 0.345, 8.178], [8.816, 4.741, 8.949], [1.092, 6.778, 5.127], [8.115, 7.107, 1.158], [7.198, 6.534, 7.853], [6.685, 4.032, 7.48], [6.368, 4.985, 9.851], [7.87, 4.405, 0.735], [3.242, 10.693, 2.956], [4.699, 3.564, 5.739], [10.287, 1.358, 5.554], [10.99, 1.515, 3.139], [1.415, 2.733, 10.041], [10.403, 7.825, 3.589], [5.763, 9.566, 3.98], [1.831, 1.896, 1.46], [6.068, 0.025, 9.989], [6.272, 9.131, 1.133], [0.397, 3.957, 2.425], [5.271, 4.678, 0.991], [4.32, 7.419, 4.598], [2.031, 6.016, 7.322], [8.059, 8.953, 3.112], [6.315, 11.02, 7.451], [8.524, 5.398, 3.16], [1.169, 6.462, 2.467], [3.852, 1.279, 9.819], [9.995, 3.585, 6.923], [10.115, 2.438, 9.245], [6.172, 6.964, 2.829], [3.826, 7.868, 1.98], [4.037, 10.147, 8.462], [5.917, 8.445, 6.376], [3.62, 9.789, 5.404], [5.759, 1.256, 5.338], [1.397, 5.088, 0.195], [9.578, 7.83, 9.492], [8.538, 3.365, 4.781], [2.079, 8.558, 7.095], [3.628, 7.432, 8.875], [3.992, 1.513, 7.243], [7.71, 10.66, 5.289], [7.282, 0.376, 2.83], [1.789, 9.357, 9.562], [1.711, 8.782, 3.699], [6.48, 3.826, 3.172], [4.803, 0.468, 1.033], [10.109, 9.338, 1.409], [4.443, 2.677, 2.51], [0.269, 4.732, 8.955], [8.508, 8.688, 7.24], [6.671, 5.297, 5.261], [4.659, 5.648, 7.249], [2.99, 4.804, 9.298], [4.137, 5.34, 3.162], [10.185, 5.738, 1.067]], "Si": [[6.982, 0.625, 6.206], [7.001, 8.032, 1.955], [2.466, 10.117, 4.236], [0.76, 10.548, 9.042], [9.238, 2.513, 5.976], [7.307, 5.085, 8.547], [7.206, 10.299, 3.797], [4.314, 1.985, 5.697], [6.414, 4.093, 0.032], [3.382, 5.93, 8.192], [4.513, 6.931, 3.04], [0.417, 2.393, 1.935], [10.111, 3.886, 8.508], [7.577, 4.5, 4.142], [8.649, 5.571, 1.551], [1.542, 4.348, 9.916], [10.959, 0.498, 4.365], [5.795, 10.261, 8.737], [9.908, 8.464, 8.074], [0.834, 7.454, 3.692], [5.009, 4.159, 2.51], [0.538, 5.297, 1.551], [2.876, 8.8, 8.488], [0.019, 1.923, 10.365], [5.649, 4.665, 6.39], [3.338, 0.697, 8.416], [7.027, 8.087, 7.524], [5.177, 1.129, 10.795], [9.774, 9.157, 2.939], [1.192, 7.213, 6.662], [4.902, 8.808, 5.151]], "Zn": [[5.814, 1.388, 2.497], [4.45, 9.697, 1.715], [9.652, 8.214, 0.07], [2.952, 1.48, 2.864]]}}, "run_times": ["melt and quench on the learned potential PET-MAD-S 1.6 (with VASP's single points, to correct its pressure), 6 runs (99 to 101 atoms): 4,274 to 8,069 s each on 4 vCPUs (AMD EPYC, Intel Xeon).", "r²SCAN+rVV10 relaxation in VASP, 6 runs (99 to 101 atoms): 406 to 1,945 s each on 16 vCPUs (AMD EPYC, Intel Xeon).", "r²SCAN response to a field in VASP, 3 runs (99 to 101 atoms): 728 to 1,849 s each on 16 vCPUs (AMD EPYC, Intel Xeon).", "r²SCAN+rVV10 force constants in VASP, 3 runs (99 to 101 atoms): 1,270 to 1,451 s each on 16 vCPUs (AMD EPYC, Intel Xeon).", "r²SCAN+rVV10 elastic constants in VASP, 5 runs (99 to 101 atoms): 1,558 to 3,225 s each on 16 vCPUs (AMD EPYC, Intel Xeon).", "HSE06 levels in VASP, 3 runs (99 to 101 atoms): 176 to 224 s each on 16 vCPUs (AMD EPYC).", "r²SCAN optical spectrum in VASP, 3 runs (99 to 101 atoms): 376 to 654 s each on 16 vCPUs (AMD EPYC, Intel Xeon).", "r²SCAN response to a field in VASP (again, by damped steps, as the Born charges had missed their sum rule) (101 atoms): 3,286 s on 16 vCPUs (AMD EPYC)."]}